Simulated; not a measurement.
{"formula": "LiMoF6", "space_group": "C2/m", "property": "magnetic ground state among collinear orders", "method": {"name": "r²SCAN+U (U = 2.7 eV on Mo)", "program": "dft", "known_error": "On oxides and halides with a U in our tests, it told rightly whether a magnet has a net moment or is an antiferromagnet in 158 of 184, missed measured ordered moments by 0.3 μB on average, and gave an order to 10 of 11 that really have none. Its competing phases and elements may have used any of our builds. Put on one zero, their energies agreed within 0.13 meV per atom in nine of ten, but about one magnetic run in fifty ended in another state."}, "notes": ["The moments are spins alone, and a site's is that within a sphere whose radius is about 0.4 of its atom's shortest bond. That holds only a third to three quarters of a 4d or 5d ion's spin.", "A label such as F1 counts that element's sites, in the structure's order.", "The gap in r²SCAN+U may be too narrow, but a U on Mo or W can also open a gap in a crystal that is really a metal.", "A U can give moments to a compound with one d electron that really has none, as it does the metal SrVO₃, and VO₂, whose ions really pair.", "With a U, an order of the d orbitals can distort a crystal far more than it really does."], "caution": "Some of these results are doubtful; see the notes after them.", "values": {"magnetic_order": "ferromagnetic", "kind_of_order_is_decided_in_this_method": false, "net_moment_μB_per_formula_unit": 1.0, "magnetisation_T": 0.11, "site_moments_μB": {"Mo": 0.53, "F1": 0.03}, "list_of_orders": [{"order": "parallel spins", "energy_meV_per_magnetic_atom": 0}, {"order": "spins opposed in none of the Mo–Mo pairs at 5.21 Å, half at 5.32 Å and none at 7.45 Å", "energy_meV_per_magnetic_atom": 0.2}, {"order": "spins opposed in none of the Mo–Mo pairs at 5.21 Å, half at 5.32 Å and all at 7.45 Å", "energy_meV_per_magnetic_atom": 0.2}, {"order": "spins opposed in all of the Mo–Mo pairs at 5.21 Å, all at 5.32 Å and all at 7.45 Å", "energy_meV_per_magnetic_atom": 0.3}]}, "structure": {"cell": {"a": 9.06, "b": 5.582, "c": 5.211, "beta": 124.7}, "sites": [["Li", "2a", 0, 0, 0], ["Mo", "2d", 0, 0.5, 0.5], ["F", "4i", 0.2559, 0, 0.1468], ["F", "8j", 0.0517, 0.2564, 0.3138]], "relaxed_in": "r²SCAN+U (U = 2.7 eV on Mo)", "starting_structure": "a calculated one, made by putting other elements into a structure from the Materials Project or the Crystallography Open Database and relaxing it with the learned potential PET-OMat"}, "ground_state": {"method": "r²SCAN+U", "program": "dft", "energy_above_hull_meV_per_atom": 0}, "notes_on_the_results": {"notes": ["By their coarse meshes of k-points, the list's energies can be several meV off.", "The lowest orders that were compared lie within 1 meV per magnetic atom of each other, so in this method the crystal would order only below about 10 K, if at all, unless other pairs of spins couple more strongly.", "The crystal's relaxation moved far from the starting structure.", "The crystal's relaxation began in space group Fm-3m with 8 atoms in the primitive cell, and didn't keep that symmetry.", "The magnetic order is undecided, since the lowest states are too close to rank with confidence. One of them has opposed spins and no net moment, and the values are for another.", "This is the lowest state found from 11 collinear starts. The list's distances and energies, per Mo, are from rougher runs with fewer k-points, on the structure relaxed from parallel spins. With the full k-points, and relaxed only where that promised a gain, the best other state (spins opposed in none of the pairs at 5.21 Å, half at 5.32 Å and all at 7.45 Å) lies 0.2 meV per Mo higher. The gap depends on the order: in r²SCAN+U and on the same k-points, another state, with opposed spins and no net moment, has a gap that is 0.06 eV wider. The list leaves out further states, from +0.3 up.", "The electrons with a U may settle in several states, and this is the lowest that a search found in this cell. The orbitals with a U have less symmetry than the starting structure, and the atoms were free to follow. A run that starts from free atoms' orbitals, with high parallel spins, ends instead in a metal. That lies 60 meV per atom above the lowest state that a search of the orbitals finds, with both on a starting guess that a learned potential had relaxed and DFT hadn't."]}}